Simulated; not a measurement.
{"film": "MoSi2", "face": "tetragonal MoSi₂(112)", "precursor": "Mo((CH3)3CN)2(N(CH3)2)2", "co_reactants": ["SiH3N(CH3)2"], "about": "A calculated cycle of thermal atomic layer deposition (ALD), in growth on one face of the film itself, so it says nothing of nucleation on another material. Its values are calculated, and use a measurement only where they say so. The precursor and the process may never have been tried, and volatility wasn't calculated. * marks an adsorbed species, (g) a gas and (s) a solid. Formulas show which atoms are joined, and no multiple bonds.", "caveat": "In rev-vdW-DF2's tests of this slab with Cl, CO and an adatom, a finer k-mesh than the energies' moved an energy of adsorption by up to 0.02 eV (1.8%), a wider cell (where the site was the same) by 0.03 eV (2.3%), and more held layers by 0.09 eV (7.4%), where the percentages are of those energies' mean size. Its outer atoms shift off their symmetric places, in patterns that lie within 0.02 eV a cell of one another. The film is taken to be this form of the crystal, though it may grow in another, or be amorphous.", "series": ["Thermal ALD on tetragonal MoSi₂(112) with SiH3N(CH3)2, in which the metal's precursor changes", "Thermal ALD on tetragonal MoSi₂(112) from Mo((CH3)3CN)2(N(CH3)2)2, in which the co-reactant changes", "Thermal ALD from Mo((CH3)3CN)2(N(CH3)2)2 and SiH3N(CH3)2, in which the film or its face changes"], "conditions": "Mo((CH3)3CN)2(N(CH3)2)2 at 10 Pa for 2 s, then SiH3N(CH3)2 at 100 Pa for 10 s, each followed by 5 s in vacuum.", "method": {"slab": "The slab was cut from the crystal at rev-vdW-DF2's lattice (a = 3.215, c = 7.867 Å), and is 8.3 Å thick, with its lowest 57% of atoms held and Si outermost. In rev-vdW-DF2 it had the lowest surface energy of 19 endings of 9 low-index faces that aren't polar, each in its smallest cell, at chemical potentials midway between those of the film's equilibria with its two neighbouring solids.", "dft": "Plane-wave PAW DFT in our DFT code. Each adsorbed fragment and each step was calculated alone on a slab about 11 to 14 Å wide. Learned potentials proposed poses and paths, and rev-vdW-DF2 gave the structures and the adsorbates' harmonic vibrations. r²SCAN+rVV10, optB88-vdW and RPBE are single points on those. optB88-vdW is close kin to rev-vdW-DF2, so their agreement shows little. RPBE has no dispersion, and can leave a molecule unbound on those structures, which acts as a false barrier to its landing, so its kinetics means little for bulky precursors.", "network": "The steps were listed by rule: the loss of each ligand, the scissions of small fragments, chosen transfers of H and of ligands, and the ways to volatile products. A step outside that list may be faster. A metal complex or silane that any of our cycles doses is taken only in the pose in which it lands, even where a step makes it on the face. Some have a form that is lower by 0.2 to about 2 eV, so such a step can be far too slow. A larger ligand breaks down only by the one or two routes that a rough search with the learned potential PET-MAD found easiest, and takes H in one order. That choice matters: for one Ru precursor, adding other cycles' carbon fragments cut the growth 7 to 600 times, and the precursor's own deposition thousands of times.", "rates": "Harmonic transition-state theory, on the adsorbates' own modes less a saddle's lowest, with those under 50 cm⁻¹ raised to that, and ideal gases with their full entropy. There's no tunnelling, and equivalent paths count once. Diffusion and a molecule's landing in its adsorbed state are assumed to have no barrier. An atom joins or leaves a solid, with no barrier, as a bare adatom. On a flat face a lone one usually lies well above the solid, so the last ligand may leave more easily at a real step or island. A metal atom can also do so with one of the face's O, as at a kink, and in a further run with one halogen. Either can give etching, which may or may not be real. Where DFT's layers of a compound film's own elements, or of Al or Zn, gather into islands, atoms also pass straight between those and the solids, which can speed etching as well as growth, though a step's values are a lone adatom's. Other atoms first have to leave theirs.", "simulation": "Our own mean-field rate equations, with 15 sites a nm² and nothing fitted to measurements, ran from the clean face for up to 100 cycles. Residues can go on building up for thousands, so even a growth that isn't marked as still changing may later fall, or stop. By-products never return, one with a metal, Si or B but no C or H leaves no faster than its vapour pressure in that functional allows (where it isn't also a reactant, and the calculated solids and 100 Pa of O2 can make it up; RPBE's is often many powers of ten above the others', and can give false etching), and the face keeps its structure. In a cycle, residues stay on top and block the face, and a solid that their chemical potentials favour is only noted. The precursor was also run by itself, on the steps that all its cycles on this face share, and once more with its metal's carbides, nitrides, oxides and phosphides free to grow and one atomic layer of the film within reach. Any carbon of its own can also become graphite, with no barrier, in a third such run, and in no other. In those three its own O, and its N except on a nitride, are crowded as its other fragments are. No other solid has a surface of its own, so the model can miss the growth of an oxide that ends a real window. The cycles ended sooner only where they repeated exactly, or were very slow to integrate. Any others are marked as still changing if their deposit varied by over 5% plus 0.005 atoms a nm² in the last 30, unless they swing. A swing's mean can depend on the time steps. The metal and each calculated compound of the film's two elements can grow, with no barrier to nucleation or to mixing, though a bare metal atom reaches a compound only through its pure solid, and one atomic layer of the earlier film can react in each cycle, or in the whole of a reactant's run by itself. Many windows rest on that depth. Si or B that nothing takes up stays adsorbed, so its dose limits itself by assumption. Bare foreign adatoms that are under 1e-20 a site name no solid, unless the face also holds islands of them, or bare carbon chains.", "crowding": "A fragment's binding weakens as in DFT's layers of it, or of one with the same two or more atoms other than H, and steeply beyond the densest, which a small cell can make too sharp for a large ligand. Any other, and NH3, is raised by the layer's spreading pressure times its van der Waals footprint, and if it's volatile by at most its binding. Any attraction in DFT's layers is left out, unless single atoms gather into islands. A gas with a calculated vapour pressure counts as volatile above 1e-4 Pa, a sharp switch that can itself start or stop the growth. Only this cycle's own layers lend their curves, so another cycle on this face may crowd the same fragment differently. A molecule that may lie on top of the layer takes almost no room, so one that evaporates slowly can pile up past a layer. A metal complex's saddle is raised as its reactants are, and any other by the mean of its two sides. There are no hydrogen bonds between unlike species, so NH3 and H2O are hindered too much. In 5678 of our rev-vdW-DF2 calculations of a fragment or a saddle in a layer of another, made after this rule was chosen, the mean rise was 0.52 eV, and 0.80 eV by this rule, whose mean error was 0.50 eV (77% of the rises' mean size). 40% of those layers were of O, CO, Cl or F, and 75% on pure metals. A full layer can jam, since a step's products need their whole size in it, which can give a false lack of growth. Growth can be very sensitive to those sizes: making one residue 7% smaller cut one cycle's a hundredfold, and giving fragments that differ only in H their own sizes, in place of one, moved some onsets by over 200 K, in several functionals alike. The model also assumes that H crowds only H, that bare metal atoms crowd only each other, that a co-reactant's own O, N, halogen, Si, B, Al or Zn species crowd only each other (but for O beside a halide or oxide precursor), and that all the rest crowd each other. In DFT's layers those groups do crowd each other. The assumption stands in for a real layer's defects and for reactions on top of it, so the groups' amounts can add up to more than a real face holds. One further run has a single group. Where a layer was calculated in two cells, and its lone fragment binds more strongly in the wider one than in the narrower, that gain is left out, as is any smaller repulsion."}, "checks_against_measurements": ["This model missed our pass mark against published processes (70% of each outcome right, and temperatures within 50 K, better than guessing their median and 75% in order). So did an earlier version, whose cases guided its changes. It ran at its own doses, on flat faces, and is fitted to no case, but wasn't built blind to any. Growth counted, self-limited or not, at any temperature that the paper tried, unless one foreign solid stayed favoured. The figures are rev-vdW-DF2's. Its new cases are too few for a pass. Of 6 processes that grew the metal, it grew it in 3, but all of those are just old cases with one more dose. In 6 that grew an oxide or a nitride, it grew no metal, but nothing else either. For 7 precursors, its temperatures of decomposition were a mean 219 K from the published ones (42% of the absolute temperature; +162 K with its sign), or 120 K (23%; +40 K) if their carbon can become graphite, against 85 K for guessing their median. Many of the published ones are only upper bounds, and one is disputed. On the old cases, which are no test of the changes, it grew the metal in 19 of the 24 that did (RPBE in 4, and rev-vdW-DF2 in 2 if every adsorbate crowds every other), and wrongly in 3 of the 11 that didn't. It was off by 78 K (16%; +58 K) in 18 lowest reported temperatures of growth, against 47 K for guessing, and by 267 K (50%; +255 K) in 8 of decomposition, or 126 K (24%; +37 K) with graphite, against 86 K. Temperatures outside 50 to 650 °C count as those ends, and without graphite 9 of the 15 precursors didn't decompose below 650 °C. Most of the processes that grew the metal burn the ligands of Ru, Rh or Ir, and none confirms the model's growth from a chloride, or of a silicide or an aluminide.", "Against the tabulated enthalpies of 26 whole reactions of 12 precursors (halides, carbonyls and RuO₄), for each molecule of precursor, the mean absolute error was 1.57 eV (47% of the mean size) in rev-vdW-DF2, 1.59 (47%) in r²SCAN+rVV10, 1.94 (57%) in optB88-vdW and 1.76 (52%) in RPBE. Every one was too far uphill in every method, so the methods' spread doesn't show this error. VASP repeated three of them in all but RPBE, and was a further 0.05 to 0.36 eV uphill (2% to 13% of the error). In rev-vdW-DF2, 93 differences between them of over 0.3 eV (5.1 on average) were 15% off, and 95% had the right sign. So rev-vdW-DF2 missed our pass mark (0.5 eV and 15%). For 3 that burn two precursors' ligands, the mean absolute error was 5.53 eV (8.9% of the mean size) in rev-vdW-DF2, 4.46 (7.1%) in r²SCAN+rVV10, 5.67 (9.1%) in optB88-vdW and 4.88 (7.8%) in RPBE. So rev-vdW-DF2 missed our pass mark (the same).", "Against 15 barriers of small molecules on Ru, Rh, Ir and NiAl, derived from measurements (three are those of functionals that match molecular beams, one of them RPBE), the mean absolute error was 0.41 eV (46% of the mean size) in rev-vdW-DF2, 0.50 (55%) in r²SCAN+rVV10, 0.35 (39%) in optB88-vdW and 0.16 (18%) in RPBE. On average rev-vdW-DF2 put the 7 from the gas 0.56 eV (77%) too low, the 5 splittings on the surface 0.29 eV (31%) too low and the 3 recombinations 0.28 eV (22%) too high. In rev-vdW-DF2, 29 differences between them of over 0.2 eV (0.87 on average) were 58% off, and 86% had the right sign. So rev-vdW-DF2 missed our pass mark (0.2 eV and 25%, with differences under 50% off and 85% right in sign). RPBE met it. Trends between faces are barely tested. No measured case had a halogen, a precursor or a large ligand, or was on Mo or a silicide.", "Against 9 binding energies of H, O and small molecules on Ru, Rh and Ir, derived from measurements, the mean absolute error was 0.33 eV (29% of the mean size) in rev-vdW-DF2, 0.49 (43%) in r²SCAN+rVV10, 0.33 (29%) in optB88-vdW and 0.29 (25%) in RPBE. In rev-vdW-DF2, all of them were too strong. RPBE's error is mostly that of NH₃ and two alkanes, which it binds too weakly or not at all. In rev-vdW-DF2, 7 differences between them of over 0.2 eV (0.61 on average) were 25% off, and 100% had the right sign. So rev-vdW-DF2 missed our pass mark (0.2 eV and 25%, with differences under 50% off and 85% right in sign). Trends between faces are barely tested. No measured case had a halogen, a precursor or a large ligand, or was on Mo or a compound."], "this_network": {"fragments": 82, "steps": {"with a saddle": 117, "with no saddle on their lowest proposed path": 5, "with an estimated top": 2}, "layers": 17}, "how_steps_are_given": "Each functional's list is the reaction energy and the barrier (electronic, in eV), and log10 of the rate constant per second at 200, 300 and 400 °C. All are for the bare face, and count from reactants that lie apart, so crowding changes them. A rate is the constant times each reactant's coverage, and a landing's is for one site at its dose's pressure. The bonds and the prefactor are rev-vdW-DF2's, and the prefactor goes with the electronic barrier at 300 °C. The lists of fastest steps rank only scissions, chosen transfers and desorption, and not additions or most other reverse steps, which may be faster.", "cycle": {"simulation": "rev-vdW-DF2's at 350 °C", "outcome": "growth, off the film's composition, with solid MoN favoured; the deposit rises steeply with a longer dose of Mo((CH3)3CN)2(N(CH3)2)2, to several layers", "its last cycle's balance for each Mo atom, to two figures, without traces but with side reactions, which an endless supply of gas can make huge": "Mo((CH3)3CN)2(N(CH3)2)2(g) → Mo(s) + 0.44 (CH3)3CNH2(g) + 1.6 CH3C(CH2)CH3(g) + 2 CH3NCH2(g) + 1.3 H2(g) + 0.77 N2(g)", "route": "One closed route along that cycle's net flows, for one unit of Mo. Others run beside it, so its net reaction needn't be the balance. On balance this route takes up no SiH3N(CH3)2.", "net": {"reaction": "Mo((CH3)3CN)2(N(CH3)2)2(g) → Mo(s) + (CH3)3CNH2(g) + CH3C(CH2)CH3(g) + 2 CH3NCH2(g) + 1/2 H2(g) + 1/2 N2(g)", "electronic energy, and free energy at 200, 300 and 400 °C with each gas at 1 bar, in eV": {"rev-vdW-DF2": [2.43, -0.84, -1.45, -2.06], "r²SCAN+rVV10": [2.61, -0.66, -1.27, -1.88], "optB88-vdW": [2.62, -0.66, -1.26, -1.87], "RPBE": [1.46, -1.81, -2.42, -3.03]}, "agreement": "The functionals agree on the sign at 300 °C, where they differ by up to 1.16 eV, or 72% of its mean size.", "by_other_methods": {"about": "Enthalpy at 298 K, partly from measurement. The gases and the solid's free atoms are in each method, in Gaussians, with rev-vdW-DF2's vibrations. The atoms condense by their elements' measured enthalpies of sublimation (CRC Handbook, 2000), and a compound forms from its elements in rev-vdW-DF2. It has no spin–orbit coupling, whose lowering of a heavy atom would put deposition further downhill. No rate or simulation uses it. Against the tabulated enthalpies of 12 reductions of gaseous halides and oxides by H₂, the mean absolute error was 0.46 eV (20% of the mean size) in ωB97M-V, 0.55 (23%) in ωB97M(2) and 0.35 (15%) in CCSD(T). So ωB97M-V missed our pass mark (0.5 eV and 15%). On the 26 reactions by which the slabs' methods were checked, the mean absolute error was 0.72 eV (21% of the mean size) in ωB97M-V, 0.85 (25%) in ωB97M(2) and 0.32 (9.4%) in CCSD(T). On the 3 that burn ligands, the mean absolute error was 1.68 eV (2.7% of the mean size) in ωB97M-V, 1.68 (2.7%) in ωB97M(2) and 0.32 (2.1%) in CCSD(T) (on the 1 that gave a value). No scored case had Rh or Ir.", "enthalpy_at_25_°C_eV": {"ωB97M-V": 0.44, "ωB97M(2)": 1.43}}}, "doses": [{"dose": "Mo((CH3)3CN)2(N(CH3)2)2", "sum": "Mo((CH3)3CN)2(N(CH3)2)2(g) → Mo(s) + (CH3)3CNH2(g) + CH3C(CH2)CH3(g) + 2 CH3NCH2(g) + 1/2 H2(g) + 1/2 N2(g)", "steps": [{"step": "Mo((CH3)3CN)2(N(CH3)2)2(g) → Mo((CH3)3CN)2(N(CH3)2)2*", "rev-vdW-DF2": [-3.08, 0.0, 3.7, 3.6, 3.6], "r²SCAN+rVV10": [-3.47, 0.0, 3.7, 3.6, 3.6], "optB88-vdW": [-3.25, 0.0, 3.7, 3.6, 3.6], "RPBE": [-0.06, 0.0, -7.0, -6.8, -6.7]}, {"step": "Mo((CH3)3CN)2(N(CH3)2)2* → Mo((CH3)3CN)2(N(CH3)2)* + N(CH3)2*", "rev-vdW-DF2": [-1.5, 0.3, 9.8, 10.4, 10.8], "r²SCAN+rVV10": [-1.59, 0.36, 9.3, 9.9, 10.4], "optB88-vdW": [-1.4, 0.3, 9.8, 10.4, 10.8], "RPBE": [-1.81, 0.23, 10.6, 11.0, 11.3], "bonds_at_the_saddle": "Mo–N 3.82 Å", "log10_prefactor": 13.0}, {"step": "Mo((CH3)3CN)2(N(CH3)2)* → Mo((CH3)3CN)2* + N(CH3)2*", "rev-vdW-DF2": [-0.67, 0.38, 9.8, 10.5, 10.9], "r²SCAN+rVV10": [-0.84, 0.49, 8.6, 9.5, 10.1], "optB88-vdW": [-0.62, 0.37, 9.9, 10.6, 11.0], "RPBE": [-0.71, 0.24, 11.3, 11.7, 12.0], "bonds_at_the_saddle": "Mo–N 2.98 Å", "log10_prefactor": 13.8}, {"step": "Mo((CH3)3CN)2* → Mo((CH3)3CN)* + (CH3)3CN*", "rev-vdW-DF2": [-0.15, 1.24, -0.8, 1.5, 3.1], "r²SCAN+rVV10": [-0.09, 1.34, -1.8, 0.6, 2.4], "optB88-vdW": [-0.14, 1.24, -0.7, 1.5, 3.1], "RPBE": [-0.35, 1.39, -2.4, 0.2, 2.0], "bonds_at_the_saddle": "Mo–N 2.51 Å", "log10_prefactor": 12.4}, {"step": "Mo((CH3)3CN)* → Mo(CH3C(CH2)(CH3)N)* + H*", "rev-vdW-DF2": [-0.11, 1.04, 2.8, 4.5, 5.7], "r²SCAN+rVV10": [-0.06, 1.13, 1.9, 3.7, 5.0], "optB88-vdW": [-0.12, 1.11, 2.1, 3.9, 5.2], "RPBE": [-0.08, 1.16, 1.5, 3.5, 4.8], "bonds_at_the_saddle": "C–H 1.78 Å", "log10_prefactor": 13.7}, {"step": "Mo(CH3C(CH2)(CH3)N)* → Mo* + CH3C(CH2)(CH3)N*", "note": "Its lowest proposed path only rose, with no saddle, so the barrier is a lower bound for that path.", "rev-vdW-DF2": [-0.03, 0.88, 2.9, 4.5, 5.7], "r²SCAN+rVV10": [-0.14, 0.69, 5.0, 6.2, 7.1], "optB88-vdW": [-0.04, 0.87, 3.0, 4.6, 5.8], "RPBE": [0.33, 1.3, -1.6, 0.8, 2.5], "log10_prefactor": 12.3}, {"step": "CH3C(CH2)(CH3)N* → CH3C(CH2)CH3* + N*", "rev-vdW-DF2": [0.18, 0.8, 5.9, 7.4, 8.4], "r²SCAN+rVV10": [0.17, 0.87, 5.2, 6.8, 7.9], "optB88-vdW": [0.14, 0.74, 6.6, 7.9, 8.8], "RPBE": [0.06, 0.57, 8.4, 9.4, 10.1], "bonds_at_the_saddle": "C–N 2.62 Å", "log10_prefactor": 14.4}, {"step": "CH3C(CH2)CH3* → CH3C(CH2)CH3(g)", "rev-vdW-DF2": [1.19, 1.19, 6.0, 8.1, 9.5], "r²SCAN+rVV10": [1.34, 1.34, 4.4, 6.7, 8.4], "optB88-vdW": [1.19, 1.19, 5.9, 8.0, 9.4], "RPBE": [0.23, 0.23, 13.0, 13.1, 13.1], "log10_prefactor": 18.5}, {"step": "N(CH3)2* → CH3NCH2* + H*", "times": "2", "rev-vdW-DF2": [0.32, 1.15, 1.5, 3.4, 4.7], "r²SCAN+rVV10": [0.26, 1.2, 0.9, 2.9, 4.3], "optB88-vdW": [0.31, 1.17, 1.2, 3.1, 4.5], "RPBE": [0.48, 1.32, -0.3, 1.9, 3.4], "bonds_at_the_saddle": "C–H 1.75 Å", "log10_prefactor": 13.5}, {"step": "(CH3)3CN* + H* → (CH3)3CNH*", "rev-vdW-DF2": [0.22, 1.66, -3.6, -0.7, 1.4], "r²SCAN+rVV10": [0.21, 1.71, -4.2, -1.1, 1.1], "optB88-vdW": [0.23, 1.73, -4.3, -1.2, 1.0], "RPBE": [-0.26, 1.62, -3.2, -0.3, 1.8], "bonds_at_the_saddle": "N–H 1.59 Å", "log10_prefactor": 14.0}, {"step": "(CH3)3CNH* + H* → (CH3)3CNH2*", "rev-vdW-DF2": [0.36, 1.37, -1.2, 1.2, 3.0], "r²SCAN+rVV10": [0.4, 1.5, -2.6, 0.1, 2.0], "optB88-vdW": [0.45, 1.45, -2.1, 0.5, 2.3], "RPBE": [0.4, 1.48, -2.4, 0.3, 2.1], "bonds_at_the_saddle": "N–H 1.54 Å", "log10_prefactor": 13.3}, {"step": "(CH3)3CNH2* → (CH3)3CNH2(g)", "rev-vdW-DF2": [1.37, 1.37, 3.7, 6.0, 7.6], "r²SCAN+rVV10": [1.51, 1.51, 2.2, 4.7, 6.5], "optB88-vdW": [1.41, 1.41, 3.3, 5.6, 7.3], "RPBE": [0.55, 0.55, 12.4, 13.1, 13.1], "log10_prefactor": 18.0}, {"step": "CH3NCH2* → CH3NCH2(g)", "times": "2", "rev-vdW-DF2": [1.63, 1.63, 1.2, 4.1, 6.1], "r²SCAN+rVV10": [1.82, 1.82, -0.8, 2.5, 4.7], "optB88-vdW": [1.66, 1.66, 1.0, 3.9, 5.9], "RPBE": [0.84, 0.84, 9.7, 11.1, 12.0], "log10_prefactor": 18.5}, {"step": "2 H* → H2*", "times": "1/2", "rev-vdW-DF2": [0.98, 1.68, -3.9, -0.9, 1.2], "r²SCAN+rVV10": [1.19, 1.86, -5.8, -2.5, -0.1], "optB88-vdW": [1.0, 1.76, -4.7, -1.6, 0.6], "RPBE": [0.97, 1.75, -4.6, -1.5, 0.7], "bonds_at_the_saddle": "H–H 0.95 Å", "log10_prefactor": 13.8}, {"step": "H2* → H2(g)", "times": "1/2", "rev-vdW-DF2": [0.06, 0.06, 11.5, 11.4, 11.4], "r²SCAN+rVV10": [0.06, 0.06, 11.5, 11.5, 11.4], "optB88-vdW": [0.08, 0.08, 11.3, 11.3, 11.2], "RPBE": [-0.02, 0.0, 12.3, 12.1, 12.0], "log10_prefactor": 12.0}, {"step": "2 N* → N2*", "times": "1/2", "rev-vdW-DF2": [1.78, 2.81, -16.4, -11.2, -7.6], "r²SCAN+rVV10": [1.93, 3.0, -18.4, -12.9, -9.0], "optB88-vdW": [1.82, 2.87, -17.1, -11.8, -8.0], "RPBE": [1.1, 2.73, -15.5, -10.5, -6.9], "bonds_at_the_saddle": "N–N 1.85 Å", "log10_prefactor": 13.5}, {"step": "N2* → N2(g)", "times": "1/2", "rev-vdW-DF2": [0.12, 0.12, 12.1, 12.2, 12.2], "r²SCAN+rVV10": [0.12, 0.12, 12.1, 12.2, 12.2], "optB88-vdW": [0.16, 0.16, 11.7, 11.9, 11.9], "RPBE": [-0.06, 0.0, 13.0, 13.1, 13.1], "log10_prefactor": 13.3}, {"step": "Mo* → Mo(s)", "reaction_energy_eV": {"rev-vdW-DF2": -0.7, "r²SCAN+rVV10": -0.64, "optB88-vdW": -0.71, "RPBE": -0.48}}]}]}, "competing_reactions": {"fastest_steps_of_each_reactant_and_ligand": {"Mo((CH3)3CN)2(N(CH3)2)2*": [{"step": "Mo((CH3)3CN)2(N(CH3)2)2* → Mo((CH3)3CN)2(N(CH3)2)* + N(CH3)2*", "values": "as above"}, {"step": "Mo((CH3)3CN)2(N(CH3)2)2* + H* → Mo((CH3)3CN)2(N(CH3)2)* + HN(CH3)2*", "rev-vdW-DF2": [-1.14, 1.59, -2.4, 0.4, 2.4], "r²SCAN+rVV10": [-1.21, 1.73, -4.0, -0.9, 1.3], "optB88-vdW": [-0.95, 1.68, -3.4, -0.4, 1.8], "RPBE": [-1.35, 1.57, -2.3, 0.5, 2.5], "bonds_at_the_saddle": "Mo–N 3.65 Å, N–H 1.45 Å", "log10_prefactor": 14.4}, {"step": "Mo((CH3)3CN)2(N(CH3)2)2* → Mo((CH3)3CN)2(CH3NCH2)(N(CH3)2)* + H*", "rev-vdW-DF2": [0.04, 1.36, -2.2, 0.2, 1.8], "r²SCAN+rVV10": [-0.03, 1.47, -3.3, -0.8, 1.0], "optB88-vdW": [0.07, 1.39, -2.4, 0.0, 1.7], "RPBE": [-0.18, 2.11, -10.1, -6.4, -3.7], "bonds_at_the_saddle": "C–H 1.62 Å", "log10_prefactor": 12.2}, {"step": "Mo((CH3)3CN)2(N(CH3)2)2* → Mo((CH3)3CN)2(N(CH3)2)2(g)", "rev-vdW-DF2": [3.08, 3.08, -8.6, -3.1, 0.7], "r²SCAN+rVV10": [3.47, 3.47, -12.7, -6.5, -2.1], "optB88-vdW": [3.25, 3.25, -10.4, -4.6, -0.5], "RPBE": [0.06, 0.06, 13.0, 13.1, 13.1], "log10_prefactor": 24.0}], "SiH3N(CH3)2*": [{"step": "SiH3N(CH3)2* → N(CH3)2* + SiH3*", "rev-vdW-DF2": [-0.49, 0.44, 8.1, 8.9, 9.4], "r²SCAN+rVV10": [-0.54, 0.5, 7.5, 8.3, 8.9], "optB88-vdW": [-0.54, 0.47, 7.8, 8.6, 9.1], "RPBE": [-0.9, 0.41, 8.4, 9.1, 9.6], "bonds_at_the_saddle": "N–Si 2.39 Å", "log10_prefactor": 12.8}, {"step": "SiH3N(CH3)2* → SiH2N(CH3)2* + H*", "rev-vdW-DF2": [-0.98, 0.41, 8.1, 8.7, 9.2], "r²SCAN+rVV10": [-1.13, 0.48, 7.4, 8.1, 8.6], "optB88-vdW": [-0.9, 0.47, 7.5, 8.2, 8.7], "RPBE": [-0.94, 0.45, 7.7, 8.4, 8.9], "bonds_at_the_saddle": "Si–H 1.68 Å", "log10_prefactor": 12.3}, {"step": "SiH3N(CH3)2* → SiH3N(CH3)2(g)", "rev-vdW-DF2": [1.28, 1.28, 5.3, 7.4, 8.9], "r²SCAN+rVV10": [1.38, 1.38, 4.2, 6.6, 8.2], "optB88-vdW": [1.3, 1.3, 5.0, 7.2, 8.7], "RPBE": [0.22, 0.22, 13.0, 13.1, 13.1], "log10_prefactor": 18.7}], "(CH3)3CN*": [{"step": "(CH3)3CN* → CH3C(CH2)(CH3)N* + H*", "rev-vdW-DF2": [-0.4, 1.81, -5.0, -1.9, 0.3], "r²SCAN+rVV10": [-0.52, 1.79, -4.8, -1.7, 0.5], "optB88-vdW": [-0.41, 1.91, -6.0, -2.7, -0.4], "RPBE": [-0.38, 1.85, -5.4, -2.2, 0.0], "bonds_at_the_saddle": "C–H 1.47 Å", "log10_prefactor": 14.1}], "N(CH3)2*": [{"step": "N(CH3)2* → CH3NCH2* + H*", "values": "as above"}]}, "the_precursor_alone": {"about": "One dose and purge of the precursor on the clean face at 400 °C, in rev-vdW-DF2's simulation.", "gases_given_off_less_taken_up_per_nm2": {"CH3NCH2(g)": 9.3, "CH3C(CH2)CH3(g)": 7.7, "H2(g)": 6.6, "Mo((CH3)3CN)2(N(CH3)2)2(g)": -4.7, "(CH3)3CNH2(g)": 1.7, "HN(CH3)2(g)": 0.16, "NH3(g)": 0.027}, "left_on_each_nm2": {"N*": 7.7, "H*": 0.12}, "one_of_its_routes": "3/7 MoSi2(s) + Mo((CH3)3CN)2(N(CH3)2)2(g) → 2/7 Mo5Si3(s) + (CH3)3CNH2(g) + CH3C(CH2)CH3(g) + 2 CH3NCH2(g) + 1/2 H2(g) + N*", "steps": [{"step": "Mo((CH3)3CN)2(N(CH3)2)2(g) → Mo((CH3)3CN)2(N(CH3)2)2*", "values": "as above"}, {"step": "Mo((CH3)3CN)2(N(CH3)2)2* → Mo((CH3)3CN)2(N(CH3)2)* + N(CH3)2*", "values": "as above"}, {"step": "Mo((CH3)3CN)2(N(CH3)2)* → Mo((CH3)3CN)2* + N(CH3)2*", "values": "as above"}, {"step": "Mo((CH3)3CN)2* → Mo((CH3)3CN)* + (CH3)3CN*", "values": "as above"}, {"step": "Mo((CH3)3CN)* → Mo(CH3C(CH2)(CH3)N)* + H*", "values": "as above"}, {"step": "Mo(CH3C(CH2)(CH3)N)* → Mo* + CH3C(CH2)(CH3)N*", "values": "as above"}, {"step": "CH3C(CH2)(CH3)N* → CH3C(CH2)CH3* + N*", "values": "as above"}, {"step": "CH3C(CH2)CH3* → CH3C(CH2)CH3(g)", "values": "as above"}, {"step": "N(CH3)2* → CH3NCH2* + H*", "times": "2", "values": "as above"}, {"step": "(CH3)3CN* + H* → (CH3)3CNH*", "values": "as above"}, {"step": "(CH3)3CNH* + H* → (CH3)3CNH2*", "values": "as above"}, {"step": "(CH3)3CNH2* → (CH3)3CNH2(g)", "values": "as above"}, {"step": "CH3NCH2* → CH3NCH2(g)", "times": "2", "values": "as above"}, {"step": "2 H* → H2*", "times": "1/2", "values": "as above"}, {"step": "H2* → H2(g)", "times": "1/2", "values": "as above"}, {"step": "Mo* → Mo(s)", "values": "as above"}, {"step": "5/7 MoSi2(s) → 1/7 Mo5Si3(s) + Si*", "times": "2", "reaction_energy_eV": {"rev-vdW-DF2": 0.59, "r²SCAN+rVV10": 0.69, "optB88-vdW": 0.53, "RPBE": 0.58}}, {"step": "1/2 Mo(s) + Si* → 1/2 MoSi2(s)", "times": "2", "reaction_energy_eV": {"rev-vdW-DF2": -0.72, "r²SCAN+rVV10": -0.85, "optB88-vdW": -0.66, "RPBE": -0.72}}]}, "by_thermodynamics": {"about": "Each reactant's most favourable overall reaction by itself or with the film, whatever its rate, among the calculated solids and this network's gases, by rev-vdW-DF2's free energy at 300 °C.", "Mo((CH3)3CN)2(N(CH3)2)2": {"reaction": "13/6 MoSi2(s) + Mo((CH3)3CN)2(N(CH3)2)2(g) → Si3N4(s) + 19/6 MoC(s) + 4/3 SiC(s) + 15/2 CH4(g)", "electronic energy, and free energy at 200, 300 and 400 °C with each gas at 1 bar, in eV": {"rev-vdW-DF2": [-10.04, -14.23, -14.95, -15.66], "r²SCAN+rVV10": [-10.97, -15.16, -15.88, -16.59], "optB88-vdW": [-10.77, -14.96, -15.68, -16.39], "RPBE": [-8.23, -12.43, -13.14, -13.85]}, "agreement": "The functionals agree on the sign at 300 °C, where they differ by up to 2.74 eV, or 18% of its mean size."}, "SiH3N(CH3)2": {"reaction": "SiH3N(CH3)2(g) → 1/4 Si3N4(s) + 1/4 SiC(s) + H2(g) + 7/4 CH4(g)", "electronic energy, and free energy at 200, 300 and 400 °C with each gas at 1 bar, in eV": {"rev-vdW-DF2": [-2.97, -3.84, -4.0, -4.16], "r²SCAN+rVV10": [-3.24, -4.11, -4.27, -4.43], "optB88-vdW": [-3.0, -3.87, -4.04, -4.19], "RPBE": [-2.63, -3.5, -3.66, -3.82]}, "agreement": "The functionals agree on the sign at 300 °C, where they differ by up to 0.61 eV, or 15% of its mean size."}}, "decomposition_in_the_gas": {"method": "Single points in Gaussian bases in our DFT code, on PBE0-D3(BJ) structures, for the single steps that a search with the learned potential OrbMol-v2 found likeliest. Saddles have transition-state theory's rates, and bonds that break without one a ceiling, from rejoining at every collision. The rates are for 10 Pa of the vapour in 100 Pa of N2, and are forward ones alone, so less is lost where the products rejoin. Surfaces, chains and routes of several steps aren't counted, and can be far faster. Against 5 measured rates of silanes' and aluminium alkyls' eliminations at high pressure, the rates were off by a mean factor of 18.1 in ωB97M-V, 19.8 in PBE0-D3(BJ) and 86.0 in r²SCAN-D4. As free-energy barriers, in ωB97M-V, 8 differences between them of over 0.2 eV (0.68 on average) were 29% off, and 100% had the right sign. So ωB97M-V missed our pass mark (tenfold, with differences under 50% off and 85% right in sign). No transition metal's rate was checked, nor the slowing at low pressure. These rates aren't in the simulation.", "Mo((CH3)3CN)2(N(CH3)2)2": {"fastest_at_400_°C": "Mo((CH3)3CN)2(N(CH3)2)2 → Mo(CH3C(CH3)N)((CH3)3CN)(N(CH3)2)2 + CH3", "log10 of a ceiling on the calculated channels' forward rate per second at 200, 300 and 400 °C": {"ωB97M-V": [-6.4, -2.9, 0.1], "PBE0-D3(BJ)": [-5.2, -2.0, 0.5], "r²SCAN-D4": [-5.2, -1.6, 1.5], "ωB97M(2)": [-6.3, -3.0, -0.6]}}, "SiH3N(CH3)2": {"fastest_at_400_°C": "SiH3N(CH3)2 → SiHN(CH3)2 + H2", "log10 of the calculated channels' forward rate per second at 200, 300 and 400 °C": {"ωB97M-V": [-14.8, -9.8, -6.3], "PBE0-D3(BJ)": [-13.4, -8.7, -5.3], "r²SCAN-D4": [-12.9, -8.3, -4.9], "ωB97M(2)": [-15.8, -10.6, -7.0], "CCSD(T)": [-15.0, -10.0, -6.5]}}}}, "simulated_growth": {"about": "Simulated every 25 °C. Growth is the metal's atoms a nm² in the last cycle, and counts from 0.15. It's unlimited, as in chemical vapour deposition, if it's over 30 or if a dose of the precursor by itself still deposits over a quarter as much after 200 to 1,900 s of it, on the shared steps, which lack any traps or routes that this cycle's add. That deposit may then still be changing, by tenfold or more. What one reactant deposits otherwise is named at about that share, and etching is a net loss of the metal. Such rates assume an endless supply of gas. Self-limited growth needn't be saturated, since the cycle may clear the residues that stop a reactant by itself. A window is where growth is self-limited, the metal's share of the deposit is within 9 at.% of the film's, the precursor doesn't go on depositing with its residues, and no foreign solid is named. One is named only if it's favoured at the end of every dose (in unlimited growth, of the precursor's), among the elements and the incomplete set of compounds, nearly all binary, that were calculated. The face also has to hold over one atom a nm² of each of its foreign elements, even if only in whole ligands, so a solid may be favoured within a window too. Of several, the one that gains most for each of its atoms is named, though another may be more stable. Wherever growth passed those tests as self-limited, up to five cycles were also run with the precursor's dose 100 times as long, and likewise with that of any co-reactant with Al or Zn. The precursor's part of a deposit is its metal, and that co-reactant's is all the rest. Unless that part was then under 4.5 atoms a nm², or under 7.5 times the usual growth, whole runs followed with the dose 10 and 100 times as long, and one that swings gives its mean. A rise from one length to the next is steep if each usual dose's length adds over 0.15 atoms a nm², and over a quarter of the usual growth. Growth doesn't count as self-limited where that part passes 45 atoms a nm² (80 for the precursor on a metal, with a co-reactant of Si or B, or with one of Al or Zn where the precursor alone deposits under 0.15) with or after a steep rise, even if it then levels off. Where the hundredfold dose gave under 45, but over 13.5 and over 22.5 times the usual growth, a dose 1,000 times as long was run too, which counts only if its own rise is steep. All those runs start from the clean face, which a longer dose can poison sooner, so a rise can be missed. The amounts are given up to 400 °C, and not for the further runs. All four functionals put every checked deposition from a halide, a carbonyl or RuO4 too far uphill, by about half of its enthalpy's mean size, so a lack of growth, or etching, may be false even where they agree.", "doubt": "Any metal from the precursor by itself grows at this compound face's rates, though it would soon cover the face, so such growth may be false. At 350 to 400 °C in rev-vdW-DF2; 325 to 375 °C in r²SCAN+rVV10; 375 to 450 °C in optB88-vdW the deposit rises in step with the precursor's dose, though the precursor alone deposits almost nothing. That run has only the shared steps, and may crowd the precursor's own O, N or Si differently, so either result may be false. The precursor's carbon has no sink in the model's main runs, so any that stays shuts the face, and limits the growth by assumption. A lack of deposition by the precursor alone, or a window's upper end, is therefore no sign that it's stable. In the other limit, if its carbon can also become graphite with no barrier, which may be too easy, the precursor alone first goes on depositing at 500 °C in rev-vdW-DF2. Only bare C atoms and chains become graphite, so any other fragments can jam the face, and delay that by over 100 K. Near or below the simulated amounts of N* and Si*, DFT's layers rebuild the face or react, so their saturation is unsure, and a real face may go on reacting.", "rev-vdW-DF2": {"outcomes": {"50 to 250 °C": "no growth of MoSi2, with solid Si3N4 favoured", "275 to 300 °C": "self-limited growth, off the film's composition, with solid Si3N4 favoured", "325 °C": "self-limited growth, off the film's composition, with solid MoN favoured", "350 °C": "growth, off the film's composition, with solid MoN favoured; the deposit rises steeply with a longer dose of Mo((CH3)3CN)2(N(CH3)2)2, to several layers", "375 °C": "growth, off the film's composition, with solid Si3N4 favoured; the deposit rises steeply with a longer dose of Mo((CH3)3CN)2(N(CH3)2)2, to several layers", "400 °C": "growth, with solid Si3N4 favoured; the deposit rises steeply with a longer dose of Mo((CH3)3CN)2(N(CH3)2)2, to several layers", "425 to 650 °C": "unlimited growth, with solid Si3N4 favoured; a dose converts or removes nearly all of the main solid within reach, so the amounts may depend on that assumed depth"}, "°C": [100, 150, 200, 250, 300, 350, 400], "Mo in a cycle": [0, 0, 0.011, 0.041, 0.68, 3.1, 16], "Si in a cycle": [0, 0, 0.022, 0, 0, 0, 32], "Mo from the precursor alone, with no sink for its carbon": [0, 0, 0.011, 0.011, 0.011, 0, 0], "Mo from the precursor alone, if its residues can form solids, and its carbon graphite, with no barrier": [0, 0, 0.028, 0.023, 0.015, 0.0059, 0], "atoms a nm² in a cycle with longer doses of Mo((CH3)3CN)2(N(CH3)2)2": {"300 °C": {"times as long": [1, 10, 100], "Mo": [0.68, 1.9, 14]}, "325 °C": {"times as long": [1, 10, 100], "Mo": [2.2, 6.2, 47]}, "350 °C": {"times as long": [1, 10, 100], "Mo": [3.1, 15, 150]}, "375 °C": {"times as long": [1, 10, 100], "Mo": [4.7, 44, 470], "Si": [0.56, 0.76, 0.74]}, "400 °C": {"times as long": [1, 10, 100], "Mo": [16, 140, 1400], "Si": [32, 280, 2800]}}, "still_changing_in_the_last_cycle": "175, 250 and 350 °C", "earlier_cycles_that_did_grow_where_the_last_doesn't,_if_ten_or_more": {"250 °C": 16}, "C left in broken ligands by its first dose": [0, 0, 0, 0.0056, 0], "at_250_°C_where_the_cycles_give_no_growth": {"left_on_each_nm2": {"N*": 12, "(CH3)3CN*": 2.4, "H*": 1.3, "NH*": 0.53}, "most_limiting_step": "(CH3)3CN* → CH3C(CH2)(CH3)N* + H*, in the dose and purge of SiH3N(CH3)2. Its barrier on the bare face is 1.81 eV. Made ten times faster both ways, it raises the growth a few cycles later from 0.04 to 0.17, the most of 17 tried that pile up no residue. Over the last 20 of 200 more cycles the mean growth is 0.19 with that haste, and 0.04 without."}}, "r²SCAN+rVV10": {"outcomes": {"50 to 225 °C": "no growth of MoSi2, with solid Si3N4 favoured", "250 to 275 °C": "self-limited growth, off the film's composition, with solid Si3N4 favoured; the precursor by itself deposits more if its residues can form MoN", "300 °C": "growth, off the film's composition, with solid Si3N4 favoured; the deposit rises steeply with a longer dose of Mo((CH3)3CN)2(N(CH3)2)2, to several layers; the precursor by itself deposits more if its residues can form MoN", "325 to 375 °C": "growth, off the film's composition, with solid Si3N4 favoured; the deposit rises steeply with a longer dose of Mo((CH3)3CN)2(N(CH3)2)2, to several layers", "400 to 425 °C": "unlimited growth, off the film's composition, with solid Si3N4 favoured", "450 to 650 °C": "unlimited growth, with solid Si3N4 favoured; a dose converts or removes nearly all of the main solid within reach, so the amounts may depend on that assumed depth"}, "°C": [100, 150, 200, 250, 300, 350, 400], "Mo in a cycle": [0, 0, 0.062, 0.5, 2.4, 6.0, 43], "Si in a cycle": [0, 0, 0.12, 0, 0, 0, 0.79], "Mo from the precursor alone, with no sink for its carbon": [0, 0, 0.021, 0.025, 0.0056, 0, 0], "the same if its residues can form solids": [0, 0, 0.025, 0.18, 0.85, 0, 0], "Mo from the precursor alone, if its residues can form solids, and its carbon graphite, with no barrier": [0, 0, 0.025, 0.18, 0.85, 0, 0], "atoms a nm² in a cycle with longer doses of Mo((CH3)3CN)2(N(CH3)2)2": {"250 °C": {"times as long": [1, 10, 100], "Mo": [0.5, 1.0, 6.0]}, "275 °C": {"times as long": [1, 10, 100], "Mo": [1.3, 3.7, 27]}, "300 °C": {"times as long": [1, 10, 100], "Mo": [2.4, 10, 95]}, "325 °C": {"times as long": [1, 10, 100], "Mo": [3.4, 22, 240]}, "350 °C": {"times as long": [1, 10, 100], "Mo": [6.0, 66, 710]}, "375 °C": {"times as long": [1, 10, 100], "Mo": [14, 190, 2000]}}, "still_changing_in_the_last_cycle": "225 °C", "earlier_cycles_that_did_grow_where_the_last_doesn't,_if_ten_or_more": {"225 °C": 37}, "C left in broken ligands by its first dose": [0.03, 0.4, 0.033, 0, 0, 0, 0], "at_225_°C_where_the_cycles_give_no_growth": {"left_on_each_nm2": {"NH*": 14, "(CH3)3CN*": 2.8, "H*": 2.5, "N*": 0.69}, "most_limiting_step": "(CH3)3CN* + H* → (CH3)3CNH*, in the dose and purge of SiH3N(CH3)2. Its barrier on the bare face is 1.71 eV. Made ten times faster both ways, it raises the growth a few cycles later from 0.1 to 0.39, the most of 18 tried that pile up no residue. Over the last 20 of 200 more cycles the mean growth is 0.35 with that haste, and 0.12 without."}}, "optB88-vdW": {"outcomes": {"50 to 300 °C": "no growth of MoSi2, with solid Si3N4 favoured", "325 to 350 °C": "self-limited growth, off the film's composition, with solid Si3N4 favoured", "375 to 400 °C": "growth, off the film's composition, with solid Si3N4 favoured; the deposit rises steeply with a longer dose of Mo((CH3)3CN)2(N(CH3)2)2, to several layers", "425 °C": "growth, off the film's composition, with solid Si3N4 favoured; a dose converts or removes nearly all of the main solid within reach, so the amounts may depend on that assumed depth; the deposit rises steeply with a longer dose of Mo((CH3)3CN)2(N(CH3)2)2, to several layers", "450 °C": "growth; the deposit rises steeply with a longer dose of Mo((CH3)3CN)2(N(CH3)2)2, to several layers", "475 to 650 °C": "unlimited growth, with solid Si3N4 favoured; a dose converts or removes nearly all of the main solid within reach, so the amounts may depend on that assumed depth"}, "°C": [100, 150, 200, 250, 300, 350, 400], "Mo in a cycle": [0, 0, 0.023, 0.047, 0.12, 2.0, 5.0], "Si in a cycle": [0, 0, 0.046, 0.093, 0, 0, 0.16], "Mo from the precursor alone, with no sink for its carbon": [0, 0, 0.023, 0.0055, 0.011, 0.021, 0], "Mo from the precursor alone, if its residues can form solids, and its carbon graphite, with no barrier": [0, 0, 0.027, 0.012, 0.025, 0.006, 0], "atoms a nm² in a cycle with longer doses of Mo((CH3)3CN)2(N(CH3)2)2": {"325 °C": {"times as long": [1, 10, 100], "Mo": [0.48, 1.4, 11]}, "350 °C": {"times as long": [1, 10, 100], "Mo": [2.0, 5.1, 35]}, "375 °C": {"times as long": [1, 10, 100], "Mo": [3.7, 12, 110]}, "400 °C": {"times as long": [1, 10, 100], "Mo": [5.0, 30, 310], "Si": [0.16, 0.16]}}, "earlier_cycles_that_did_grow_where_the_last_doesn't,_if_ten_or_more": {"275 °C": 15, "300 °C": 21}, "C left in broken ligands by its first dose": [0, 0, 0, 0, 0.011], "at_300_°C_where_the_cycles_give_no_growth": {"left_on_each_nm2": {"N*": 12, "(CH3)3CN*": 2.3, "H*": 1.1}, "most_limiting_step": "(CH3)3CN* → CH3C(CH2)(CH3)N* + H*, in the dose and purge of SiH3N(CH3)2. Its barrier on the bare face is 1.91 eV. Made ten times faster both ways, it raises the growth a few cycles later from 0.12 to 0.7, the most of 17 tried that pile up no residue. Over the last 20 of 200 more cycles the mean growth is 0.71 with that haste, and 0.12 without."}}, "RPBE": {"outcomes": {"50 to 650 °C": "no growth of MoSi2"}, "°C": [100, 150, 200, 250, 300, 350, 400], "Mo in a cycle": [0, 0, 0, 0, 0, 0, 0], "Si in a cycle": [0, 0, 0, 0, 0, 0, 0], "Mo from the precursor alone, with no sink for its carbon": [0, 0, 0, 0, 0, 0, 0], "Mo from the precursor alone, if its residues can form solids, and its carbon graphite, with no barrier": [0, 0, 0, 0, 0, 0, 0], "C left in broken ligands by its first dose": [0, 0, 0, 0, 0, 0, 0], "at_400_°C_where_the_cycles_give_no_growth": {"left_on_each_nm2": {"Si*": 5.9}, "most_limiting_step": "Mo((CH3)3CN)2(N(CH3)2)2* → Mo((CH3)3CN)2(N(CH3)2)* + N(CH3)2*, in the dose and purge of Mo((CH3)3CN)2(N(CH3)2)2. Its barrier on the bare face is 0.23 eV. Made ten times faster both ways, it raises the growth a few cycles later from 8.6e-08 to 7.7e-07, the most of 38 tried that pile up no residue. Over the last 20 of 200 more cycles the mean growth is 7.7e-07 with that haste, and 8.6e-08 without."}}, "rev-vdW-DF2, if every adsorbate crowds every other": {"50 to 275 °C": "no growth of MoSi2, with solid Si3N4 favoured", "300 to 375 °C": "no growth of MoSi2, with solid Si3N4 favoured; the precursor by itself deposits more if its residues can form MoN", "400 to 450 °C": "no growth of MoSi2, with solid Si3N4 favoured", "475 °C": "no growth of MoSi2", "500 to 650 °C": "no growth of MoSi2; the precursor by itself deposits more if its residues can form MoN"}}, "one_simulated_cycle": {"about": "Cycle 100 of rev-vdW-DF2's simulation at 350 °C, on each nm². Only the largest amounts are given.", "doses": [{"dose": "Mo((CH3)3CN)2(N(CH3)2)2", "gases_given_off_less_taken_up": {"CH3NCH2(g)": 6.3, "CH3C(CH2)CH3(g)": 4.3, "H2(g)": 3.4, "Mo((CH3)3CN)2(N(CH3)2)2(g)": -3.1, "N2(g)": 2.1, "(CH3)3CNH2(g)": 1.4, "HN(CH3)2(g)": 0.024}, "left_after_its_purge": {"N*": 12, "H*": 0.85, "CHCC*": 0.83, "(CH3)3CN*": 0.72, "CH2C(C)CH*": 0.61, "NH*": 0.15}, "change_in_solids": {"Mo(s)": 3.1}}, {"dose": "SiH3N(CH3)2", "gases_given_off_less_taken_up": {"H2(g)": 0.8, "CH3C(CH2)CH3(g)": 0.55, "N2(g)": 0.33, "(CH3)3CNH2(g)": 0.026, "HCN(g)": 0.018}, "left_after_its_purge": {"N*": 12, "CHCC*": 0.84, "CH2C(C)CH*": 0.71, "H*": 0.48, "NH*": 0.064}, "change_in_solids": {}}], "atoms_still_piling_up_in_each_cycle": {"C": 0.015}}, "simulated_window_up_to_400_°C": {"rev-vdW-DF2": "none", "r²SCAN+rVV10": "none", "optB88-vdW": "none", "RPBE": "none", "agreement": "No functional has one.", "rev-vdW-DF2, if every adsorbate crowds every other": "none", "self-limited growth, without the window's other conditions": {"rev-vdW-DF2": "275 to 325 °C", "r²SCAN+rVV10": "250 to 275 °C", "optB88-vdW": "325 to 350 °C", "RPBE": "none"}}}